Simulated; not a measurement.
{"formula": "BaSrSnSe4", "space_group": "Ama2", "property": "electric field gradients and quadrupole couplings", "method": {"name": "r²SCAN+rVV10", "program": "dft", "known_error": "In our tests on 74 crystals, 83 quadrupole couplings of various elements lay typically 10% from the measured ones, and within 25% four times in five, though small ones can be far off."}, "notes": ["The gradients are for atoms at rest. Vzz is the tensor's principal value of largest size. A coupling is the size of eQVzz/h, for the isotope's tabulated quadrupole moment Q (Stone, IAEA, INDC(NDS)-0833, 2021). A site's number counts its element's sites in the structure's order.", "Spin–orbit coupling is left out, which can move the gradients at and beside Sn. In our tests it moved some heavy elements' by next to nothing, and Bi's in Bi₂Se₃ by over half.", "The remaining notes are on the crystal's structure and ground state.", "The gap in r²SCAN+rVV10 is typically 20 to 30% too narrow, by our tests.", "With spin–orbit coupling a gap in r²SCAN+rVV10 is usually too narrow, so it needn't be nearer the real one than the gap without."], "values": {"sites": {"Ba": {"Vzz_1e21_V_per_m2": -8.2, "asymmetry": 0.13, "Vzz_axis": "at 27° to its shortest bond (to Se)", "isotope": "137Ba", "quadrupole_coupling_size_MHz": 46.8, "highest_NQR_line_MHz": 23.5}, "Sr": {"Vzz_1e21_V_per_m2": -7.32, "asymmetry": 0.12, "isotope": "87Sr", "quadrupole_coupling_size_MHz": 54.0, "highest_NQR_line_MHz": 8.99}, "Sn": {"Vzz_1e21_V_per_m2": 3.02, "asymmetry": 0.71}, "Se1": {"Vzz_1e21_V_per_m2": 32.0, "asymmetry": 0.08}, "Se2": {"Vzz_1e21_V_per_m2": 29.8, "asymmetry": 0.3}, "Se3": {"Vzz_1e21_V_per_m2": 32.4, "asymmetry": 0.13}}}, "structure": {"cell": {"a": 10.942, "b": 10.936, "c": 7.542}, "sites": [["Ba", "4a", 0, 0, 0], ["Sr", "4b", 0.25, 0.1944, 0.4575], ["Sn", "4b", 0.25, 0.2788, 0.9792], ["Se", "4b", 0.25, 0.0758, 0.8113], ["Se", "4b", 0.25, 0.4396, 0.7395], ["Se", "8c", 0.0605, 0.2785, 0.1739]], "relaxed_in": "r²SCAN+rVV10", "starting_structure": "a calculated one, made by putting other elements into a structure from the Materials Project or the Crystallography Open Database and relaxing it with the learned potential PET-OMat"}, "ground_state": {"method": "r²SCAN+rVV10", "program": "dft", "energy_above_hull_meV_per_atom": 20, "magnetic_order": "none"}, "notes_on_the_results": {"notes": ["Among the atoms of Ba, Vzz lies along 2 different directions."]}, "run_times": {"this_property": ["r²SCAN+rVV10 single point with electric field gradients (14 atoms, 96 k-points): 56 s on 4 vCPUs (AMD EPYC)."]}}